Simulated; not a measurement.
{"series": "Responses to fields and strains: Fluorite oxides with 4 Al on cation sites and 2 Mo on cation sites, in a cell of 32 formula units, stress-free", "what_changes": "the host", "about": "These values are gathered from the members' own records, and the series may have further members that aren't given here. A pair of members is compared in the methods that have both. The methods disagree on it if two put it in opposite orders, each by more than any stated margin, and it's otherwise too close to tell if one is within that margin. Signs are counted likewise. A percentage is null where the mean size is within the margin. Agreement between methods doesn't show that they're right.", "quantities": [{"quantity": "the polar phase's mean static permittivity", "methods_and_checks": ["DFT, for one domain at 0 K, from structures that the learned potential PET-MAD proposed. Each functional has its own relaxations. Against measurements, the static permittivity of stress-free cells in r²SCAN+rVV10 had errors of −31 to +145% (8 values) in HfO2 and its alloys and −11 to +27% (6 values) in ZrO2 and its alloys."], "members": [{"member": "Hf0.5Zr0.5O2", "r²SCAN+rVV10": 26.5, "r²SCAN": 28.8, "PBEsol": 27.6, "LDA": 27.0}, {"member": "HfO2", "r²SCAN+rVV10": 24.2, "r²SCAN": 26.0, "PBEsol": 25.5, "LDA": 23.9}, {"member": "ZrO2", "note": "No value in r²SCAN+rVV10. It relaxed to a structure nearer to the tetragonal phase."}], "agreement": {"margin": 0.3, "all methods": {"on_each_member's_sign": {"agree": 2, "disagree": 0}, "on_each_pair's_order": {"agree": 1, "disagree": 0}}, "r²SCAN against r²SCAN+rVV10": {"on_each_member's_sign": {"agree": 2, "disagree": 0}, "on_each_pair's_order": {"agree": 1, "disagree": 0}, "mean_difference": 2.05, "mean_absolute_difference_as_percent_of_the_mean_size": 8.1, "mean_absolute_difference_in_changes_between_members_as_percent_of_their_mean_size": 21.7}, "PBEsol against r²SCAN+rVV10": {"on_each_member's_sign": {"agree": 2, "disagree": 0}, "on_each_pair's_order": {"agree": 1, "disagree": 0}, "mean_difference": 1.2, "mean_absolute_difference_as_percent_of_the_mean_size": 4.7, "mean_absolute_difference_in_changes_between_members_as_percent_of_their_mean_size": 8.7}, "LDA against r²SCAN+rVV10": {"on_each_member's_sign": {"agree": 2, "disagree": 0}, "on_each_pair's_order": {"agree": 1, "disagree": 0}, "mean_difference": 0.1, "mean_absolute_difference_as_percent_of_the_mean_size": 1.6, "mean_absolute_difference_in_changes_between_members_as_percent_of_their_mean_size": 34.8}}}, {"quantity": "the polar phase's e33, in C/m²", "methods_and_checks": ["DFT, for one domain at 0 K, from structures that the learned potential PET-MAD proposed. Each functional has its own relaxations. Signs are for an axis along the polarisation, as counted from the fluorite structure. This quantity wasn't checked against measurements in HfO2 or ZrO2."], "members": [{"member": "Hf0.5Zr0.5O2", "r²SCAN+rVV10": -2.05, "r²SCAN": -2.39, "PBEsol": -1.96, "LDA": -2.53}, {"member": "HfO2", "r²SCAN+rVV10": -1.93, "r²SCAN": -2.15, "PBEsol": -1.87, "LDA": -2.07}, {"member": "ZrO2", "note": "No value in r²SCAN+rVV10. It relaxed to a structure nearer to the tetragonal phase."}], "agreement": {"margin": 0.015, "all methods": {"on_each_member's_sign": {"agree": 2, "disagree": 0}, "on_each_pair's_order": {"agree": 1, "disagree": 0}}, "r²SCAN against r²SCAN+rVV10": {"on_each_member's_sign": {"agree": 2, "disagree": 0}, "on_each_pair's_order": {"agree": 1, "disagree": 0}, "mean_difference": -0.28, "mean_absolute_difference_as_percent_of_the_mean_size": 14.1, "mean_absolute_difference_in_changes_between_members_as_percent_of_their_mean_size": 100.0}, "PBEsol against r²SCAN+rVV10": {"on_each_member's_sign": {"agree": 2, "disagree": 0}, "on_each_pair's_order": {"agree": 1, "disagree": 0}, "mean_difference": 0.075, "mean_absolute_difference_as_percent_of_the_mean_size": 3.8, "mean_absolute_difference_in_changes_between_members_as_percent_of_their_mean_size": 25.0}, "LDA against r²SCAN+rVV10": {"on_each_member's_sign": {"agree": 2, "disagree": 0}, "on_each_pair's_order": {"agree": 1, "disagree": 0}, "mean_difference": -0.31, "mean_absolute_difference_as_percent_of_the_mean_size": 15.6, "mean_absolute_difference_in_changes_between_members_as_percent_of_their_mean_size": 283.3}}}, {"quantity": "the polar phase's d33 with its plane clamped, in pm/V", "methods_and_checks": ["DFT, for one domain at 0 K, from structures that the learned potential PET-MAD proposed. Each functional has its own relaxations. Signs are for an axis along the polarisation, as counted from the fluorite structure. This quantity wasn't checked against measurements in HfO2 or ZrO2."], "members": [{"member": "Hf0.5Zr0.5O2", "note": "Its own record lists a doubt. The polar phase's softest strain has a modulus of 40 GPa in r²SCAN+rVV10, 21 GPa in r²SCAN, 38 GPa in PBEsol and 43 GPa in LDA, so the constants d that involve it are uncertain.", "r²SCAN+rVV10": -6.12, "r²SCAN": -7.67, "PBEsol": -6.29, "LDA": -8.19}, {"member": "HfO2", "note": "Its own record lists a doubt. The polar phase's softest strain has a modulus of 48 GPa in r²SCAN+rVV10, 30 GPa in r²SCAN, 43 GPa in PBEsol and 61 GPa in LDA, so the constants d that involve it are uncertain.", "r²SCAN+rVV10": -5.36, "r²SCAN": -6.13, "PBEsol": -5.58, "LDA": -5.81}, {"member": "ZrO2", "note": "No value in r²SCAN+rVV10. It relaxed to a structure nearer to the tetragonal phase."}], "agreement": {"margin": 0.05, "all methods": {"on_each_member's_sign": {"agree": 2, "disagree": 0}, "on_each_pair's_order": {"agree": 1, "disagree": 0}}, "r²SCAN against r²SCAN+rVV10": {"on_each_member's_sign": {"agree": 2, "disagree": 0}, "on_each_pair's_order": {"agree": 1, "disagree": 0}, "mean_difference": -1.16, "mean_absolute_difference_as_percent_of_the_mean_size": 20.2, "mean_absolute_difference_in_changes_between_members_as_percent_of_their_mean_size": 102.6}, "PBEsol against r²SCAN+rVV10": {"on_each_member's_sign": {"agree": 2, "disagree": 0}, "on_each_pair's_order": {"agree": 1, "disagree": 0}, "mean_difference": -0.195, "mean_absolute_difference_as_percent_of_the_mean_size": 3.4, "mean_absolute_difference_in_changes_between_members_as_percent_of_their_mean_size": 6.6}, "LDA against r²SCAN+rVV10": {"on_each_member's_sign": {"agree": 2, "disagree": 0}, "on_each_pair's_order": {"agree": 1, "disagree": 0}, "mean_difference": -1.26, "mean_absolute_difference_as_percent_of_the_mean_size": 22.0, "mean_absolute_difference_in_changes_between_members_as_percent_of_their_mean_size": 213.2}}}, {"quantity": "the tetragonal phase's mean static permittivity", "methods_and_checks": ["DFT, for one domain at 0 K, from structures that the learned potential PET-MAD proposed. Each functional has its own relaxations. Against measurements, the static permittivity of stress-free cells in r²SCAN+rVV10 had errors of −31 to +145% (8 values) in HfO2 and its alloys and −11 to +27% (6 values) in ZrO2 and its alloys."], "members": [{"member": "Hf0.5Zr0.5O2", "note": "In every method the tetragonal cell has distorted with the cell's own period, and only 38 to 62% of the Hf and Zr that could have eight bonds keep them. That can halve its permittivity.", "r²SCAN+rVV10": 29.3, "r²SCAN": 29.9, "PBEsol": 31.2, "LDA": 29.8, "HSE06": 28.6}, {"member": "HfO2", "note": "In every method the tetragonal cell has distorted with the cell's own period, and only 35 to 50% of the Hf and Zr that could have eight bonds keep them. That can halve its permittivity.", "r²SCAN+rVV10": 28.2, "r²SCAN": 28.6, "PBEsol": 30.4, "LDA": 30.4, "HSE06": 27.4}, {"member": "ZrO2", "note": "In every method the tetragonal cell has distorted with the cell's own period, and only 42 to 58% of the Hf and Zr that could have eight bonds keep them. That can halve its permittivity.", "r²SCAN+rVV10": 30.1, "r²SCAN": 30.7, "PBEsol": 32.0, "LDA": 30.6, "HSE06": 29.4}], "agreement": {"margin": 0.3, "all methods": {"on_each_member's_sign": {"agree": 3, "disagree": 0}, "on_each_pair's_order": {"agree": 1, "disagree": 1, "too_close_to_tell": 1}}, "r²SCAN against r²SCAN+rVV10": {"on_each_member's_sign": {"agree": 3, "disagree": 0}, "on_each_pair's_order": {"agree": 3, "disagree": 0}, "mean_difference": 0.533, "mean_absolute_difference_as_percent_of_the_mean_size": 1.8, "mean_absolute_difference_in_changes_between_members_as_percent_of_their_mean_size": 10.5}, "PBEsol against r²SCAN+rVV10": {"on_each_member's_sign": {"agree": 3, "disagree": 0}, "on_each_pair's_order": {"agree": 3, "disagree": 0}, "mean_difference": 2.0, "mean_absolute_difference_as_percent_of_the_mean_size": 6.8, "mean_absolute_difference_in_changes_between_members_as_percent_of_their_mean_size": 15.8}, "LDA against r²SCAN+rVV10": {"on_each_member's_sign": {"agree": 3, "disagree": 0}, "on_each_pair's_order": {"agree": 1, "disagree": 1, "too_close_to_tell": 1}, "mean_difference": 1.07, "mean_absolute_difference_as_percent_of_the_mean_size": 3.7, "mean_absolute_difference_in_changes_between_members_as_percent_of_their_mean_size": 89.5}, "HSE06 against r²SCAN+rVV10": {"on_each_member's_sign": {"agree": 3, "disagree": 0}, "on_each_pair's_order": {"agree": 3, "disagree": 0}, "mean_difference": -0.733, "mean_absolute_difference_as_percent_of_the_mean_size": 2.5, "mean_absolute_difference_in_changes_between_members_as_percent_of_their_mean_size": 5.3}}}, {"quantity": "the monoclinic phase's mean static permittivity", "methods_and_checks": ["DFT, for one domain at 0 K, from structures that the learned potential PET-MAD proposed. Each functional has its own relaxations. Against measurements, the static permittivity of stress-free cells in r²SCAN+rVV10 had errors of −31 to +145% (8 values) in HfO2 and its alloys and −11 to +27% (6 values) in ZrO2 and its alloys."], "members": [{"member": "Hf0.5Zr0.5O2", "r²SCAN+rVV10": 21.7, "r²SCAN": 22.3, "PBEsol": 23.0, "LDA": 21.5, "HSE06": 20.9}, {"member": "HfO2", "r²SCAN+rVV10": 20.5, "r²SCAN": 20.9, "PBEsol": 22.5, "LDA": 21.5, "HSE06": 19.7}, {"member": "ZrO2", "note": "In r²SCAN+rVV10, r²SCAN and HSE06 the monoclinic cell lies 26 to 27% of the way from the pure phase to the tetragonal phase, so its permittivity can be far from an undistorted one's.", "r²SCAN+rVV10": 21.6, "r²SCAN": 22.0, "PBEsol": 23.7, "LDA": 23.0, "HSE06": 22.7}], "agreement": {"margin": 0.2, "all methods": {"on_each_member's_sign": {"agree": 3, "disagree": 0}, "on_each_pair's_order": {"agree": 1, "disagree": 1, "too_close_to_tell": 1}}, "r²SCAN against r²SCAN+rVV10": {"on_each_member's_sign": {"agree": 3, "disagree": 0}, "on_each_pair's_order": {"agree": 2, "disagree": 0, "too_close_to_tell": 1}, "mean_difference": 0.467, "mean_absolute_difference_as_percent_of_the_mean_size": 2.2, "mean_absolute_difference_in_changes_between_members_as_percent_of_their_mean_size": 16.7}, "PBEsol against r²SCAN+rVV10": {"on_each_member's_sign": {"agree": 3, "disagree": 0}, "on_each_pair's_order": {"agree": 2, "disagree": 0, "too_close_to_tell": 1}, "mean_difference": 1.8, "mean_absolute_difference_as_percent_of_the_mean_size": 8.5, "mean_absolute_difference_in_changes_between_members_as_percent_of_their_mean_size": 66.7}, "LDA against r²SCAN+rVV10": {"on_each_member's_sign": {"agree": 3, "disagree": 0}, "on_each_pair's_order": {"agree": 1, "disagree": 0, "too_close_to_tell": 2}, "mean_difference": 0.733, "mean_absolute_difference_as_percent_of_the_mean_size": 4.1, "mean_absolute_difference_in_changes_between_members_as_percent_of_their_mean_size": 133.3}, "HSE06 against r²SCAN+rVV10": {"on_each_member's_sign": {"agree": 3, "disagree": 0}, "on_each_pair's_order": {"agree": 2, "disagree": 0, "too_close_to_tell": 1}, "mean_difference": -0.167, "mean_absolute_difference_as_percent_of_the_mean_size": 4.2, "mean_absolute_difference_in_changes_between_members_as_percent_of_their_mean_size": 158.3}}}]}